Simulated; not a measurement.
{"series": "Scattering at AuAl2(110), with about 8 annealed adsorbed atoms on each nm²", "what_changes": "the element", "about": "These values are gathered from the members' own records, and the series may have further members that aren't given here. A pair of members is compared in the methods that have both. The methods disagree on it if two put it in opposite orders, each by more than any stated margin, and it's otherwise too close to tell if one is within that margin. Signs are counted likewise. A percentage is null where the mean size is within the margin. Agreement between methods doesn't show that they're right.", "quantities": [{"quantity": "drift_lost", "methods_and_checks": ["Plane-wave PAW DFT in the DFT code gave the probabilities with which the face reflects each Bloch state at the Fermi level of a half-infinite crystal into each other one. Boltzmann's equation then gave what that costs a current along the face, with the crystal's own band velocities and one mean free path for all states. Nothing is fitted. Structures were relaxed in r²SCAN (with rVV10 under a sheet), in cells about 1 nm wide, but for steps and ordered layers. A learned potential first relaxed any defects and roughness, and annealed or melted any cover that was laid at random, which may have ordered. All methods share those structures. Faces and their endings were chosen by their geometry, and not by their energies. drift_lost is 0 for a face that keeps every electron's velocity along it, and 1 for a diffuse one, and it passes 1 where electrons are turned back. One minus it is the specularity that gives a thick film the same resistivity under Fuchs' boundary condition on this crystal's own Fermi surface. That isn't the one that the free-electron formula would fit, nor the share that keeps its wavevector. The added resistivity times the thickness is for one such face on a film that is much thicker than the mean free path, and doesn't depend on that path. Both are means over the current's directions in the face, unless one is named. A point defect's cross-section is the rise in drift_lost over the flat bare face's, times the area for each defect. The atoms are frozen. Left out are roughness on scales beyond the cell, any conduction by surface states or by a covering layer itself, collisions while an electron lingers at the face, and a thin film's own quantised bands. This method missed its lab check. The main method differed from 14 measured rises in resistivity of thin single-crystal films, of 6 elemental metals, by a factor of 1.8 on average (all too low), with a guessed roughness or cover and the other face diffuse. In the one magnet it was over fourfold too low. It differed from 12 measured effects of covering or roughening a face by a factor of 2.0 on average, and on differences between one metal's covers did hardly better than predicting none. Nearly all of those measurements are from one laboratory. No compound has a firm check. Earlier calculations of scattering at faces missed too. For adsorbates in eight small cells, a cutoff of 570 eV, a thicker slab and a denser self-consistent mesh each moved drift_lost by at most 1.5%, four times the summed k-points by at most 3% (but one bare face's by 7%), and a deeper and finer relaxation by at most 6%. Cells 1.5 times as wide moved it by at most 3% for four rough faces and by +13% for an oxidised one, and raised four lone adsorbates' cross-sections by 0 to 23%. A smearing of 0.2 eV can itself change a face's reflections. Quantum wave packets, in tight-binding models fitted to DFT, were run on wide unrelaxed films 4 to 10 nm thick, with a lifetime of 15 fs. Their rise over the bulk's resistivity was the following multiple of this model's for the same finite film: 1.07 to 1.4 for rough Cu(111) and Cu(100), 1.4 to 1.6 for rough Rh(111), 1.6 to 2.4 for rough Mo(100), 0.8 to 0.9 for flat Cu(111), 1.2 to 1.3 for flat Rh(111), and 1.6 to 1.9 for flat Mo(100). On flat Cu(100) they gave a rise of 2 to 4%, where this model gives under 0.5%."], "members": [{"member": "flat and bare", "note": "In this cell the flat bare face is reconstructed, with its outermost atoms 0.11 Å rms off the crystal's period. It may differ in another cell or when warm.", "r²SCAN": 0.285, "PBEsol": 0.289, "LAK": 0.281, "PBEsol+SOC": 0.271}, {"member": "about 8 O atoms on each nm², laid at random and annealed", "note": "In this cell the flat bare face is reconstructed, with its outermost atoms 0.11 Å rms off the crystal's period. It may differ in another cell or when warm.", "r²SCAN": 0.865, "PBEsol": 0.858, "LAK": 0.868, "PBEsol+SOC": 0.856}], "agreement": {"margin": 0.02, "all methods": {"on_each_member's_sign": {"agree": 2, "disagree": 0}, "on_each_pair's_order": {"agree": 1, "disagree": 0}}, "PBEsol against r²SCAN": {"on_each_member's_sign": {"agree": 2, "disagree": 0}, "on_each_pair's_order": {"agree": 1, "disagree": 0}, "mean_difference": -0.0015, "mean_absolute_difference_as_percent_of_the_mean_size": 1.0, "mean_absolute_difference_in_changes_between_members_as_percent_of_their_mean_size": 1.9}, "LAK against r²SCAN": {"on_each_member's_sign": {"agree": 2, "disagree": 0}, "on_each_pair's_order": {"agree": 1, "disagree": 0}, "mean_difference": -0.0005, "mean_absolute_difference_as_percent_of_the_mean_size": 0.6, "mean_absolute_difference_in_changes_between_members_as_percent_of_their_mean_size": 1.2}, "PBEsol+SOC against r²SCAN": {"on_each_member's_sign": {"agree": 2, "disagree": 0}, "on_each_pair's_order": {"agree": 1, "disagree": 0}, "mean_difference": -0.0115, "mean_absolute_difference_as_percent_of_the_mean_size": 2.0, "mean_absolute_difference_in_changes_between_members_as_percent_of_their_mean_size": 0.9}}}]}